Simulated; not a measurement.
{"formula": "FeTaSe4", "space_group": "P2/m", "property": "electric field gradients and quadrupole couplings", "method": {"name": "r²SCAN+rVV10", "program": "dft", "known_error": "In our tests on 74 crystals, none a known magnet or with a U, 83 quadrupole couplings lay typically 10% from the measured ones, but small ones can be far off, and in four salts with nearly degenerate d orbitals Fe's Mössbauer splittings were mostly 1.6 to 3 times too large."}, "notes": ["The gradients are for atoms at rest. Vzz is the tensor's principal value of largest size. A coupling is the size of eQVzz/h, for the isotope's tabulated quadrupole moment Q (Stone, IAEA, INDC(NDS)-0833, 2021). A site's number counts its element's sites in the structure's order.", "Spin–orbit coupling is left out, which can move the gradients at and beside Ta. In our tests it moved some heavy elements' by next to nothing, and Bi's in Bi₂Se₃ by over half.", "The gradients are those of the magnetic state, whose order, uneven filling of the orbitals or slight distortion can give a site a gradient or an asymmetry that the structure's symmetry forbids. Where it makes a site's atoms differ, the largest is given. An NQR line leaves out the hyperfine field of that order, which would split it.", "The remaining notes are on the crystal's structure and ground state.", "Without a U, r²SCAN+rVV10 can turn an insulating sulfide or selenide with moments into a metal, as r²SCAN did GaV₄S₈ in our tests, though most such metals had no gap in HSE06 either.", "r²SCAN+rVV10 can give a metal moments that are too large, or that the real one lacks, and can choose the wrong order."], "caution": "Some of these results are doubtful; see the notes after them.", "structure": {"cell": {"a": 6.239, "b": 3.558, "c": 6.031, "beta": 90.39}, "sites": [["Fe", "1a", 0, 0, 0], ["Ta", "1e", 0.5, 0.5, 0], ["Se", "2m", 0.3355, 0, 0.7408], ["Se", "2n", 0.1646, 0.5, 0.2428]], "relaxed_in": "r²SCAN+rVV10", "starting_structure": "a calculated one from the Alexandria database"}, "values": {"sites": {"Fe": {"Vzz_1e21_V_per_m2": 3.88, "asymmetry": 0.4}, "Ta": {"Vzz_1e21_V_per_m2": -12.2, "asymmetry": 1.0, "isotope": "181Ta", "quadrupole_coupling_size_MHz": 939, "highest_NQR_line_MHz": 180}, "Se1": {"Vzz_1e21_V_per_m2": 5.49, "asymmetry": 0.98}, "Se2": {"Vzz_1e21_V_per_m2": -8.23, "asymmetry": 0.2}}}, "ground_state": {"method": "r²SCAN+rVV10", "program": "dft", "energy_above_hull_meV_per_atom": 58, "magnetic_order": "antiferromagnetic"}, "notes_on_the_results": {"notes": ["By Löwdin's projections, Ta's d orbitals hold 3.68 electrons, and dxy + dx²−y² − (dxz + dyz)/2 − dz² is −0.05, with z along the axis of Vzz. These counts move charge from anions to cations, so they compare only between sites with like neighbours, and to about 0.03 electron. A positive imbalance makes Vzz more positive, but uneven p orbitals, which aren't counted, often outweigh it.", "At Fe, Se1 and Se2, a coarser mesh of k-points may change the gradient by up to a quarter, or by 0.04 × 10²¹ V/m² where it is small.", "Where the asymmetry is near 1, Vzz's sign and axis say little.", "The remaining notes are on the crystal's structure and ground state.", "The crystal's relaxation moved far from the starting structure.", "Another structure of this formula, one built by analogy with a form of TaRuTe₄, in space group Pmn2_1, lies 39 meV per atom below the crystal."]}, "run_times": {"this_property": ["r²SCAN+rVV10 single point with electric field gradients, 2 runs (12 atoms, spin-polarised): 2.2 min (320 k-points) and 2.9 min (720 k-points) on 16 vCPUs (Intel Xeon).", "r²SCAN+rVV10 single point (12 atoms, 320 k-points, spin-polarised): 1.8 min on 16 vCPUs (Intel Xeon).", "Together these used 1.8 vCPU-hours."]}}